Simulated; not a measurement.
{"formula": "Na3BiO4", "space_group": "P2/c", "property": "Seebeck coefficient against doping and temperature", "of": {"carriers": "electrons"}, "method": {"name": "Boltzmann equation at a constant relaxation time, on HSE06's bands with spin–orbit coupling, as our own script fitted them to its levels and r²SCAN's", "program": "The DFT code and BoltzTraP2 26.3.1", "known_error": "In our only tests with gaps over 1 eV in r²SCAN, on three oxides and TiCoSb, whose gaps reach 2.2 eV, it fell short of all 14 measured coefficients, typically by a third."}, "notes": ["BoltzTraP2 interpolated the bands from 206 k-points that symmetry leaves distinct, and misses further points near the edges by about 1 meV.", "Each mass is that of one parabolic band with as many electrons and the same conductivity or Seebeck coefficient.", "The values without an axis are for grains of all orientations side by side. In so low a symmetry the axes are the conductivity's principal ones, which are found anew at each doping and temperature.", "While one sign of carrier conducts, the coefficient depends on how the relaxation time changes with energy, and not on its length. The second set of values has scattering in proportion to the density of states, which in doped crystals missed measurements by more, nearly always falling short, and sometimes had the wrong sign.", "The highest power factor is sought among the dopings of 10¹⁷ to 10²¹ per cm³ that give the coefficient the carriers' own sign, and leave the Fermi level within 0.5 eV of the gap.", "Doping only moves the Fermi level in the static crystal's bands, which is crude at 10²¹ per cm³. Phonon drag and polarons are left out, and whether the crystal can be so doped or so heated isn't calculated.", "The remaining notes are on the crystal's structure and ground state.", "The gap in r²SCAN is typically 20 to 30% too narrow, by our tests."], "caution": "Some of these results are doubtful; see the notes after them.", "values": {"net_doping_per_cm3": [1e+18, 1e+19, 1e+20, 1e+21], "seebeck_coefficient_microvolt_per_K": {"300 K": [-383, -195, -61, null], "600 K": [-475, -280, -113, null], "900 K": [-530, -334, -154, null]}, "seebeck_coefficient_with_scattering_by_density_of_states_microvolt_per_K": {"300 K": [-332, -150, -34, null], "600 K": [-421, -228, -70, null], "900 K": [-473, -277, -102, null]}, "seebeck_coefficient_by_axis_microvolt_per_K": {"best conducting": {"300 K": [-383, -195, -61, null], "600 K": [-476, -281, -114, null], "900 K": [-532, -336, -156, null]}, "second": {"300 K": [-383, -194, -60, null], "600 K": [-475, -280, -112, null], "900 K": [-530, -333, -153, null]}, "third": {"300 K": [-383, -194, -60, null], "600 K": [-474, -279, -112, null], "900 K": [-529, -332, -152, null]}}, "conductivity_over_relaxation_time_1e18_per_ohm_m_s": {"300 K": [0.064, 0.63, 5.7, null], "600 K": [0.06, 0.6, 5.5, null], "900 K": [0.057, 0.56, 5.3, null]}, "conductivity_over_relaxation_time_by_axis_1e18_per_ohm_m_s": {"best conducting": {"300 K": [0.071, 0.7, 6.4, null], "600 K": [0.067, 0.66, 6.2, null], "900 K": [0.063, 0.63, 5.9, null]}, "second": {"300 K": [0.066, 0.65, 5.9, null], "600 K": [0.062, 0.61, 5.6, null], "900 K": [0.058, 0.57, 5.4, null]}, "third": {"300 K": [0.056, 0.55, 5.0, null], "600 K": [0.053, 0.52, 4.8, null], "900 K": [0.049, 0.49, 4.5, null]}}, "fermi_level_above_the_conduction_band_bottom_eV": {"300 K": [-0.05, 0.02, 0.17, null], "600 K": [-0.16, -0.03, 0.16, null], "900 K": [-0.29, -0.1, 0.13, null]}, "conductivity_mass_in_electron_masses": {"300 K": [0.44, 0.44, 0.49, null], "600 K": [0.47, 0.47, 0.51, null], "900 K": [0.5, 0.5, 0.54, null]}, "seebeck_mass_in_electron_masses": {"300 K": [0.42, 0.43, 0.44, null], "600 K": [0.43, 0.43, 0.45, null], "900 K": [0.44, 0.44, 0.46, null]}, "highest_power_factor_over_relaxation_time_1e10_W_per_m_K2_s": {"300 K": 2.6, "600 K": 7.2, "900 K": 13}, "doping_at_that_power_factor_per_cm3": {"300 K": 2e+19, "600 K": 7e+19, "900 K": 1e+20}, "seebeck_coefficient_at_that_power_factor_microvolt_per_K": {"300 K": -132, "600 K": -136, "900 K": -141}, "gap_of_these_bands_eV": 2.61}, "structure": {"cell": {"a": 5.839, "b": 6.676, "c": 5.652, "beta": 109.81}, "sites": [["Na", "2e", 0, 0.1023, 0.25], ["Na", "2e", 0, 0.6292, 0.25], ["Na", "2f", 0.5, 0.8816, 0.25], ["Bi", "2f", 0.5, 0.363, 0.25], ["O", "4g", 0.2646, 0.1538, 0.0315], ["O", "4g", 0.2913, 0.3989, 0.5012]], "relaxed_in": "r²SCAN", "starting_structure": "a measured one from the Crystallography Open Database"}, "ground_state": {"method": "r²SCAN", "program": "dft", "energy_above_hull_meV_per_atom": 0, "magnetic_order": "none"}, "notes_on_the_results": {"notes": ["The bands are r²SCAN's, corrected by a fit to HSE06's own levels at 51 k-points. Near the edges the fit misses a point that is left out of it by about 15 meV, on average.", "The bands have a gap of 2.61 eV, against a gap of 1.68 eV in r²SCAN with spin–orbit coupling.", "Within 0.3 eV of their bottom, the conduction bands have minima at Γ (one valley). Near the valence band's top the fit misses one of HSE06's own levels by 47 meV.", "A null Seebeck coefficient at one doping is where the Fermi level would lie over 0.5 eV beyond the gap, which wasn't calculated.", "The remaining notes are on the crystal's structure and ground state.", "Learned potentials relaxed some other structures of this formula and put them higher, and DFT didn't calculate them, so one may still be lower."]}, "run_times": {"this_property": ["r²SCAN+SOC single point with band energies, 7 runs (16 atoms, 48 k-points): from 7 s (bands at 6 k-points) to 43 s (bands at 64 k-points) on 16 vCPUs, summing to 2.1 min.", "Gaussian-process model of a hybrid's correction to the bands, 4 runs: 2 to 5 s each on 4 vCPUs (AMD EPYC), summing to 12 s.", "HSE06+SOC single point with band energies, 3 runs (16 atoms, 20 k-points, light settings): from 64 s (bands at 18 k-points) to 92 s (bands at 12 k-points) on 16 vCPUs, summing to 3.7 min.", "BoltzTraP2, band interpolation and Boltzmann transport (16 atoms, 15 bands, 206 irreducible k-points): 9 s on 4 vCPUs (AMD EPYC).", "BoltzTraP2, band interpolation and search for valleys (16 atoms, 15 bands, 206 irreducible k-points): 5 s on 4 vCPUs (AMD EPYC).", "Together these used 96 vCPU-minutes."]}}